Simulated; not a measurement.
{"formula": "BiInS3", "space_group": "Pnma", "property": "refractive index and optical absorption", "method": {"name": "r²SCAN with spin–orbit coupling, by independent particles, with the shift that would give HSE06's gap without the coupling, and without excitons, local fields or phonons", "program": "dft", "known_error": "In our tests it missed 15 measured gaps of compounds of Tl, Pb or Bi by 0.4 eV on average, mostly too low, and eight refractive indices were 4% too high."}, "notes": ["Each transition is smeared by 0.1 eV, which limits how well an onset is placed.", "The remaining notes are on the crystal's structure and ground state.", "Without spin–orbit coupling, the gap in r²SCAN+rVV10 of a compound of Pb, Bi or Po can be far wider than the real one, as it is in PbTe and Bi₂Te₃.", "With spin–orbit coupling a gap in r²SCAN+rVV10 is usually too narrow, so it needn't be nearer the real one than the gap without."], "caution": "Some of these results are doubtful; see the notes after them.", "structure": {"cell": {"a": 9.333, "b": 3.903, "c": 13.11}, "sites": [["Bi", "4c", 0.0166, 0.25, 0.155], ["In", "4c", 0.1571, 0.25, 0.5428], ["S", "4c", 0.1605, 0.25, 0.9776], ["S", "4c", 0.3053, 0.25, 0.7095], ["S", "4c", 0.4965, 0.25, 0.1153]], "relaxed_in": "r²SCAN+rVV10", "starting_structure": "a calculated one from the Alexandria database"}, "values": {"refractive_index_at_long_wavelengths": 3.04, "electronic_permittivity": 9.24, "refractive_index_at_589_nm": 3.65, "refractive_index_at_589_nm_by_polarisation": {"along a": 3.41, "along b": 3.65, "along c": 3.86}, "birefringence_at_long_wavelengths": 0.229, "birefringence_at_589_nm": 0.442, "abbe_number": null, "onset_of_direct_absorption_at_1_per_μm_eV": 2.09, "onset_above_band_gap_eV": 0.24, "onset_of_direct_absorption_at_10_per_μm_eV": 2.52, "direct_absorption_at_589_nm_per_μm": 1.3, "efficiency_of_an_ideal_solar_cell_0.5_μm_thick_by_direct_absorption_percent": 17.5}, "ground_state": {"method": "r²SCAN+rVV10", "program": "dft", "energy_above_hull_meV_per_atom": 0, "magnetic_order": "none"}, "notes_on_the_results": {"notes": ["Every transition is moved up by 0.44 eV, which without the coupling would make the least direct gap 2.41 eV, as in HSE06. The coupling narrows r²SCAN's least direct gap by 0.32 eV, to 1.64 eV, which the shift makes 2.08 eV. It narrows r²SCAN's band gap by 0.33 eV, and the same change turns the 2.17 eV in HSE06 into 1.85 eV.", "The polarisations' onsets lie close together: their spread, from where one reaches 1 per μm to where all do, is 0.06 eV.", "Up to 9 eV, the mean ε₂, smoothed, has peaks of 14 at 4.9 eV and 6.0 at 7.4 eV.", "Light of 589 nm lies above the direct gap, so the index there is the real part of a complex one, which we haven't tested and which can change fast with the wavelength. The mean index rises by 0.5344 from 656 to 486 nm, for an Abbe number of 5.0, which doesn't count, since the crystal absorbs at or near those wavelengths.", "Sunlight (AM1.5G) offers 18.3 mA/cm² above the band gap of 1.85 eV, of which a film 500 nm thick on a mirror, with no reflection at its front, absorbs 12.4 by direct transitions. With only the radiative loss of a perfect absorber with that gap, a film's efficiency would be 17.5%.", "Without the coupling, by the same functional and shift, absorption would reach 1 per μm at 2.51 eV, which is 0.34 eV above its band gap of 2.17 eV; the spread between polarisations would be 0.27 eV; the index at 589 nm would be 3.30; a film's efficiency would be 10.7%.", "The remaining notes are on the crystal's structure and ground state.", "Learned potentials relaxed some other structures of this formula and put them higher, and DFT didn't calculate them, so one may still be lower."]}, "run_times": {"this_property": ["r²SCAN single point, 2 runs (20 atoms): 10 s (20 k-points) and 20 s (84 k-points) on 4 vCPUs (AMD EPYC).", "r²SCAN single point with band energies, 2 runs (20 atoms, 20 k-points): 10 s (bands at 32 k-points) and 13 s (bands at 67 k-points) on 16 vCPUs (AMD EPYC).", "r²SCAN single point with band energies, 2 runs (20 atoms, 20 k-points): 15 s (bands at 10 k-points) and 16 s (bands at 17 k-points) on 4 vCPUs (AMD EPYC).", "HSE06 single point with band energies (20 atoms, 24 k-points, bands at 3 k-points): 22 s on 32 vCPUs (AMD EPYC).", "r²SCAN+SOC single point with band energies (20 atoms, 20 k-points, with a search for the band edges over many further k-points): 20 s on 16 vCPUs (AMD EPYC).", "r²SCAN+SOC single point with independent-particle optics (20 atoms, 32 k-points, 864-point k-mesh for the optics, 176 empty bands): 42 min on 32 vCPUs (AMD EPYC).", "r²SCAN single point with independent-particle optics (20 atoms, 32 k-points, 864-point k-mesh for the optics, 88 empty bands): 4.6 min on 16 vCPUs (Intel Xeon).", "r²SCAN single point with independent-particle optics (20 atoms, 40 k-points, 88 empty bands): 9.7 min on 4 vCPUs (AMD EPYC).", "Together these used 25 vCPU-hours."]}}